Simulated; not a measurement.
{"formula": "LiAlBr4", "space_group": "P-42c", "property": "effective masses", "method": {"name": "r²SCAN+rVV10 without spin–orbit coupling or phonons, as the bare bands' conductivity masses, averaged over each edge's carriers at 300 K", "program": "The DFT code and BoltzTraP2 26.3.1", "known_error": "In our tests against HSE06 with spin–orbit coupling, r²SCAN's mean masses were 8% off for the electrons of 12 semiconductors and 13% off for the holes of nine, which were mostly too light."}, "notes": ["A carrier's mass is the harmonic mean over directions.", "The distance to the next band is the least at one k-point, among the states within 0.1 eV of the edge.", "The remaining notes are on the crystal's structure and ground state.", "The gap of a halide in r²SCAN+rVV10 is typically 25 to 35% too narrow, by our tests."], "values": {"electron_mass_mₑ": 0.42, "electron_masses_by_direction_mₑ": {"in the ab plane": 0.42, "along c": 0.43}, "electron_density_of_states_mass_mₑ": 0.41, "effective_density_of_conduction_states_at_300_K_per_cm3": 6.6e+18, "conduction_bottom_at": "Γ", "distance_to_the_next_conduction_band_eV": 0.74, "hole_mass_mₑ": 2.8, "hole_masses_by_direction_mₑ": {"in the ab plane": 4.0, "along c": 1.7}, "hole_density_of_states_mass_mₑ": 2.5, "effective_density_of_valence_states_at_300_K_per_cm3": 1e+20, "valence_top_at": "M", "distance_to_the_next_valence_band_eV": 0.13}, "structure": {"cell": {"a": 5.775, "c": 10.724}, "sites": [["Li", "2e", 0, 0, 0], ["Al", "2b", 0.5, 0, 0.25], ["Br", "8n", 0.2413, 0.2736, 0.6282]], "relaxed_in": "r²SCAN+rVV10", "starting_structure": "a calculated one, made by putting other elements into a structure from the Materials Project or the Crystallography Open Database and relaxing it with the learned potential PET-OMat"}, "ground_state": {"method": "r²SCAN+rVV10", "program": "dft", "energy_above_hull_meV_per_atom": 7, "magnetic_order": "none"}, "notes_on_the_results": {"notes": ["The remaining notes are on the crystal's structure and ground state.", "The crystal lies 7 meV per atom above another structure of this formula, one built by analogy with a form of LiGaBr₄, in space group P2_1/c."]}, "run_times": {"this_property": ["r²SCAN+rVV10 single point with band energies, 2 runs (12 atoms, 36 k-points): 20 s (bands at 22 k-points) and 23 s (bands at 24 k-points) on 4 vCPUs (Intel Xeon).", "r²SCAN+rVV10 single point with band energies, 4 runs (12 atoms, 36 k-points): from 9 s (bands at 141 k-points) to 67 s (bands at 320 k-points) on 16 vCPUs, summing to 98 s.", "BoltzTraP2, band interpolation and Boltzmann transport (12 atoms, 7 bands, 267 irreducible k-points): 7 s on 4 vCPUs (AMD EPYC).", "Together these used 29 vCPU-minutes."]}}